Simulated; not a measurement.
{"formula": "Y4ZnAl12", "space_group": "Im-3m", "property": "optical response and colour of a metal", "method": {"name": "r²SCAN", "program": "dft", "known_error": "In our tests on 21 metals, its reflectance near 633 nm missed the measured one by 4 percentage points in the median, but by 19 to 28 in copper, TiN and AuAl₂, and in an earlier test by 38 in VN."}, "notes": ["The spectrum is that of independent particles, without local fields or spin–orbit coupling. The free electrons' damping isn't calculated, but taken as 0.1 eV. The transitions between bands are smeared by 0.1 eV, and their lifetimes, which would smooth peaks and dips, are left out.", "A reflectance is a flat surface's at normal incidence, and the colour is that of its mirror reflection in daylight. They and ε are means over polarisations. The film is free-standing and has that mean ε, and the sunlight is AM1.5G. The sphere is far smaller than the wavelength, and a value for a range is a mean over photon energy.", "The lowest plasmon is taken as the first energy at which ε₁ rises through zero with an ε₂ under 2, or under 5 if that zero is sharp. The strongest peak of energy loss can lie far higher. Over 8 eV ε₁ often grazes zero, so the plasmon can be many eV wide, and another zero could have counted. Its energy hasn't been tested against measurement."], "values": {"unscreened_plasma_energy_of_free_electrons_eV": 4.14, "lowest_plasmon_eV": 14.6, "interband_onset_eV": null, "reflectance_percent": {"450 nm": 66, "550 nm": 67, "633 nm": 65, "650 nm": 65}, "permittivity_at_633_nm": {"ε1": -4.6, "ε2": 36}, "interband_ε2": {"0.5 eV": 102, "0.75 eV": 43, "1 eV": 46, "1.25 eV": 35, "1.5 eV": 35, "2 eV": 36, "3 eV": 16, "5 eV": 7.0}, "plasmonic_quality_−ε1/ε2_at_633_nm": 0.13, "colour_CIELAB": {"L*": 85, "a*": -1, "b*": 0, "C*": 1}, "sunlight_absorbed_by_an_opaque_piece_percent": 33, "daylight_through_a_10_nm_film_percent": 12, "absorption_of_a_small_sphere_in_water_um2_per_um3": {"400 to 700 nm": 10, "700 to 1350 nm": 3.8}, "mean_interband_ε2_from_800_to_2500_nm": 46}, "structure": {"cell": {"a": 8.669}, "sites": [["Y", "8c", 0.25, 0.25, 0.25], ["Zn", "2a", 0, 0, 0], ["Al", "12d", 0.25, 0, 0.5], ["Al", "12e", 0.3041, 0, 0]], "relaxed_in": "r²SCAN", "starting_structure": "a calculated one from the Alexandria database"}, "ground_state": {"method": "r²SCAN", "program": "dft", "energy_above_hull_meV_per_atom": 56, "magnetic_order": "none"}, "notes_on_the_results": {"notes": ["The mean ε₁ first rises through zero at 1.36 eV, but with an ε₂ of 34 that is too damped to count as a plasmon. The lowest zero that is sharp, or has little loss, is the plasmon at 14.60 eV.", "The mean ε₂ of the transitions between bands is already over 1 at 0.3 eV, the lowest energy that is looked at, so no onset is given. A clear window, in which it stays under 1 just above the plasmon, is looked for only where the plasmon lies under 5 eV.", "The absorption of a small sphere of it in water has no strong, clear peak between 0.5 and 5 eV, but rises to 69 μm² per μm³ by 5 eV. The sphere's plasmon needs ε₁ near −3.5 and a small ε₂."]}, "run_times": {"this_property": ["r²SCAN single point with independent-particle optics (17 atoms, 6×6×6 k-mesh, 162 bands, k·p interpolation between the k-points): 53 s on 4 vCPUs (AMD EPYC)."]}}